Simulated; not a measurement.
{"formula": "C16H16N4O4", "space_group": "P-1", "property": "electric field gradients and quadrupole couplings", "method": {"name": "r²SCAN+rVV10", "program": "dft", "known_error": "In our tests on 74 crystals, 83 quadrupole couplings of various elements lay typically 10% from the measured ones, and within 25% four times in five, though small ones can be far off."}, "notes": ["The gradients are for atoms at rest. Vzz is the tensor's principal value of largest size. A coupling is the size of eQVzz/h, for the isotope's tabulated quadrupole moment Q (Stone, IAEA, INDC(NDS)-0833, 2021). A site's number counts its element's sites in the structure's order.", "Our tests had no ²H, and no ¹⁴N in a molecule. Where water or a CH₃, NH₃ or NH₄ group turns, a measured coupling is an average, and can be far smaller.", "The remaining notes are on the crystal's structure and ground state.", "In a crystal of molecules, the gap in r²SCAN+rVV10 was typically 35 to 45% narrower than by G₀W₀ in our tests."], "structure": {"cell": {"a": 5.313, "b": 7.947, "c": 8.822, "alpha": 71.56, "beta": 79.37, "gamma": 72.93}, "sites": [["C", "2i", 0.0465, 0.311, 0.0316], ["C", "2i", 0.0499, 0.8111, 0.5315], ["C", "2i", 0.1295, 0.0734, 0.578], ["C", "2i", 0.1353, 0.5721, 0.0758], ["C", "2i", 0.1781, 0.8837, 0.6089], ["C", "2i", 0.1799, 0.3831, 0.1065], ["C", "2i", 0.273, 0.1511, 0.6562], ["C", "2i", 0.2827, 0.6487, 0.1563], ["H", "2i", 0.0832, 0.1639, 0.055], ["H", "2i", 0.0933, 0.6637, 0.555], ["H", "2i", 0.3197, 0.7905, 0.691], ["H", "2i", 0.3026, 0.9495, 0.8719], ["H", "2i", 0.3212, 0.2927, 0.1896], ["H", "2i", 0.2922, 0.3785, 0.4662], ["H", "2i", 0.4177, 0.3667, 0.6407], ["H", "2i", 0.4908, 0.108, 0.8373], ["O", "2i", 0.2853, 0.815, 0.0971], ["O", "2i", 0.3956, 0.5425, 0.2786], ["N", "2i", 0.3094, 0.3166, 0.5858], ["N", "2i", 0.3716, 0.0552, 0.7932]], "relaxed_in": "r²SCAN+rVV10", "starting_structure": "a measured one from the Crystallography Open Database"}, "values": {"sites": {"C1": {"Vzz_1e21_V_per_m2": 3.2, "asymmetry": 0.07}, "C2": {"Vzz_1e21_V_per_m2": 3.15, "asymmetry": 0.12}, "C3": {"Vzz_1e21_V_per_m2": 2.26, "asymmetry": 0.76}, "C4": {"Vzz_1e21_V_per_m2": 2.78, "asymmetry": 0.33}, "C5": {"Vzz_1e21_V_per_m2": 3.18, "asymmetry": 0.12}, "C6": {"Vzz_1e21_V_per_m2": 3.12, "asymmetry": 0.11}, "C7": {"Vzz_1e21_V_per_m2": 3.61, "asymmetry": 0.34}, "C8": {"Vzz_1e21_V_per_m2": 3.76, "asymmetry": 0.29}, "H1": {"Vzz_1e21_V_per_m2": 2.81, "asymmetry": 0.03, "isotope": "2H", "quadrupole_coupling_size_MHz": 0.194, "highest_NQR_line_MHz": 0.147}, "H2": {"Vzz_1e21_V_per_m2": 2.85, "asymmetry": 0.07, "isotope": "2H", "quadrupole_coupling_size_MHz": 0.197, "highest_NQR_line_MHz": 0.151}, "H3": {"Vzz_1e21_V_per_m2": 2.82, "asymmetry": 0.05, "isotope": "2H", "quadrupole_coupling_size_MHz": 0.195, "highest_NQR_line_MHz": 0.149}, "H4": {"Vzz_1e21_V_per_m2": 3.18, "asymmetry": 0.13, "isotope": "2H", "quadrupole_coupling_size_MHz": 0.22, "highest_NQR_line_MHz": 0.172}, "H5": {"Vzz_1e21_V_per_m2": 2.94, "asymmetry": 0.03, "isotope": "2H", "quadrupole_coupling_size_MHz": 0.203, "highest_NQR_line_MHz": 0.154}, "H6": {"Vzz_1e21_V_per_m2": 3.04, "asymmetry": 0.15, "isotope": "2H", "quadrupole_coupling_size_MHz": 0.21, "highest_NQR_line_MHz": 0.166}, "H7": {"Vzz_1e21_V_per_m2": 2.38, "asymmetry": 0.22, "isotope": "2H", "quadrupole_coupling_size_MHz": 0.164, "highest_NQR_line_MHz": 0.132}, "H8": {"Vzz_1e21_V_per_m2": 2.44, "asymmetry": 0.22, "isotope": "2H", "quadrupole_coupling_size_MHz": 0.168, "highest_NQR_line_MHz": 0.136}, "O1": {"Vzz_1e21_V_per_m2": -12.3, "asymmetry": 0.57, "isotope": "17O", "quadrupole_coupling_size_MHz": 7.62, "highest_NQR_line_MHz": 2.16}, "O2": {"Vzz_1e21_V_per_m2": -12.1, "asymmetry": 0.64, "isotope": "17O", "quadrupole_coupling_size_MHz": 7.5, "highest_NQR_line_MHz": 2.11}, "N1": {"Vzz_1e21_V_per_m2": -5.0, "asymmetry": 0.66, "Vzz_axis": "at 84° to the line to its nearest atom, an H", "isotope": "14N", "quadrupole_coupling_size_MHz": 2.47, "highest_NQR_line_MHz": 2.26}, "N2": {"Vzz_1e21_V_per_m2": -5.19, "asymmetry": 0.62, "Vzz_axis": "at 88° to the line to its nearest atom, an H", "isotope": "14N", "quadrupole_coupling_size_MHz": 2.56, "highest_NQR_line_MHz": 2.32}}}, "ground_state": {"method": "r²SCAN+rVV10", "program": "dft", "energy_above_hull_meV_per_atom": 134, "magnetic_order": "none"}, "notes_on_the_results": {"notes": ["By Löwdin's projections, N1's p orbital along the axis of Vzz holds 1.57 electrons, and the two across it 1.31 each on average; N2's p orbital along the axis of Vzz holds 1.58 electrons, and the two across it 1.30 each on average. These counts move charge from anions to cations, so they compare only between sites with like neighbours, and to about 0.03 electron. In our tests such counts followed large changes of a gradient, but not always those of about 10%.", "The remaining notes are on the crystal's structure and ground state.", "Its volume ends 7% smaller than in the measured structure from which it began. The calculation leaves out thermal and zero-point expansion."]}, "run_times": {"this_property": ["r²SCAN+rVV10 single point with electric field gradients (40 atoms, 120 k-points): 15 s on 16 vCPUs (AMD EPYC).", "r²SCAN+rVV10 single point (40 atoms, 120 k-points): 24 s on 16 vCPUs (AMD EPYC).", "Together these used 10 vCPU-minutes."]}}